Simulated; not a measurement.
{"formula": "Y2Co3Ni", "space_group": "R-3m", "property": "magnetic ground state among collinear orders", "method": {"name": "r²SCAN", "program": "dft", "known_error": "On metals of V to Ni other than oxides and halides in our tests, it told rightly whether a magnet has a net moment or is an antiferromagnet in 82 of 96, made strong magnets' net moments 14% too large on average, and gave moments to 13 of 22 that have no magnetic order. Its competing phases and elements may have used any of our builds. Put on one zero, their energies agreed within 0.13 meV per atom in nine of ten, but about one magnetic run in fifty ended in another state."}, "notes": ["The moments are spins alone, and a site's is that within a sphere whose radius is about 0.4 of its atom's shortest bond.", "Moments that are too large can reverse the polarisation's sign, as they do in iron.", "r²SCAN puts the magnetic metals Cr, Fe and Co too low in energy beside many of their compounds, so one that has been made can seem unstable, most of all where that element is among its competing phases.", "In our tests r²SCAN made most magnetic metals' net moments too large, a few by over half. A weak moment can be several times too large, and even a large one may not be real."], "caution": "Some of these results are doubtful; see the notes after them.", "values": {"magnetic_order": "ferromagnetic", "kind_of_order_is_decided_in_this_method": true, "net_moment_μB_per_formula_unit": 3.09, "magnetisation_T": 0.39, "site_moments_μB": {"Y": -0.24, "Co": 1.57, "Ni": -0.17}, "spin_polarisation_at_fermi_level_percent": -26, "list_of_orders": [{"order": "parallel spins", "energy_meV_per_magnetic_atom": 0}, {"order": "spins opposed in none of the Co–Co pairs at 2.47 Å and all at 4.64 Å", "energy_meV_per_magnetic_atom": 6.3}, {"order": "spins opposed in 1/3 of the Co–Co pairs at 2.47 Å and 1/6 at 4.64 Å", "energy_meV_per_magnetic_atom": 153}, {"order": "spins opposed in 1/3 of the Co–Co pairs at 2.47 Å and 1/3 at 4.64 Å", "energy_meV_per_magnetic_atom": 157}]}, "structure": {"cell": {"a": 4.932, "c": 13.248}, "sites": [["Y", "6c", 0, 0, 0.3806], ["Co", "9d", 0.5, 0, 0.5], ["Ni", "3a", 0, 0, 0]], "relaxed_in": "r²SCAN", "starting_structure": "a calculated one from the Alexandria database"}, "ground_state": {"method": "r²SCAN", "program": "dft", "energy_above_hull_meV_per_atom": 33}, "notes_on_the_results": {"notes": ["By their coarse meshes of k-points, the list's energies can be several meV off.", "The polarisation is averaged over about 0.1 eV, and is negative since it favours the minority spin.", "This is the lowest state found from ten collinear starts. The list's distances and energies, per Co, are from rougher runs with fewer k-points, on the structure relaxed from parallel spins. With the two compared states relaxed and with the full k-points, the best other state lies 4.9 meV per Co higher. The list leaves out further states, from +167 up."]}}